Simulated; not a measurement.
{"formula": "Ca2P2O7·2H2O", "space_group": "P-1", "property": "band gap under pressure", "method": {"name": "r²SCAN, from cells of slightly less and more volume with the shape and atoms relaxed, at 0 K", "program": "dft", "known_error": "In our tests of r²SCAN on nine mostly stiff crystals without moments, the gap's dE/d ln V was on average 1.0 eV from the measured one and its dE/dP 7 meV per GPa, though a soft crystal's error per GPa can be many times that."}, "notes": ["The remaining notes are on the crystal's structure and ground state.", "The gap in r²SCAN is typically 20 to 30% too narrow, by our tests."], "values": {"gap_slope_with_pressure_meV_per_GPa": 74.8, "gap_slope_with_log_volume_eV": -3.64, "least_direct_gap_slope_with_log_volume_eV": -4.45, "hydrostatic_bulk_modulus_GPa": 48.6}, "structure": {"cell": {"a": 6.679, "b": 7.322, "c": 8.213, "alpha": 85.09, "beta": 77.26, "gamma": 72.56}, "sites": [["Ca", "2i", 0.1905, 0.2523, 0.0057], ["Ca", "2i", 0.2384, 0.6404, 0.2565], ["H", "2i", 0.1646, 0.2729, 0.5224], ["H", "2i", 0.1919, 0.0893, 0.6356], ["H", "2i", 0.1735, 0.0533, 0.3544], ["H", "2i", 0.3995, 0.9863, 0.2432], ["P", "2i", 0.2406, 0.5078, 0.6864], ["P", "2i", 0.3334, 0.7879, 0.8534], ["O", "2i", 0.0222, 0.5118, 0.7992], ["O", "2i", 0.101, 0.1673, 0.5615], ["O", "2i", 0.1588, 0.7605, -0.0008], ["O", "2i", 0.2483, 0.9996, 0.2444], ["O", "2i", 0.248, 0.4783, 0.5061], ["O", "2i", 0.2762, 0.7165, 0.6919], ["O", "2i", 0.3221, 0.9975, 0.8152], ["O", "2i", 0.4108, 0.3627, 0.7637], ["O", "2i", 0.4427, 0.3306, 0.1296]], "relaxed_in": "r²SCAN", "starting_structure": "a measured one from the Crystallography Open Database"}, "ground_state": {"method": "r²SCAN", "program": "dft", "energy_above_hull_meV_per_atom": 6, "band_gap_eV": 5.88, "magnetic_order": "none"}, "notes_on_the_results": {"notes": ["With 2% less and more volume (steps of 0.02 in ln V), and the shape and atoms relaxed, the pressure changes by +1.02 and −0.92 GPa, which is a bulk modulus of 48.6 GPa. Each 1% of volume changes a by 0.20%, b by 0.31% and c by 0.40%, and the angles too.", "The r²SCAN gap changes by +73 meV when squeezed and by −73 meV when stretched, so dE/d ln V is −3.64 eV and dE/dP is 74.8 meV per GPa.", "The least direct gap changes by +89 meV when squeezed and by −89 meV when stretched, so its dE/d ln V is −4.45 eV and its dE/dP is 91.7 meV per GPa."]}, "run_times": {"this_property": ["r²SCAN relaxation in a fixed cell, 11 runs (34 atoms, 120 k-points): from 25 s (2 steps) to 63 s (8 steps) on 16 vCPUs (AMD EPYC), summing to 8.3 min.", "r²SCAN single point with band energies, 3 runs (34 atoms, bands at 77 k-points): from 16 s to 19 s (both of those: 32 k-points) on 16 vCPUs (AMD EPYC), summing to 52 s.", "Together these used 2.4 vCPU-hours."]}}